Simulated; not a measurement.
{"formula": "K5YbMo4O16", "space_group": "C2/c", "property": "effective masses", "method": {"name": "r²SCAN without spin–orbit coupling or phonons, as the bare bands' conductivity masses, averaged over each edge's carriers at 300 K", "program": "The DFT code and BoltzTraP2 26.3.1"}, "notes": ["A carrier's mass is the harmonic mean over directions.", "The distance to the next band is the least at one k-point, among the states within 0.1 eV of the edge.", "A density-of-states mass is that of one band with both spins which would hold as many carriers.", "Spin–orbit coupling on its heavy atoms can change the masses markedly.", "The moments are held in their order, which a real crystal may have lost at 300 K. Another order, even of nearly the same energy, can halve or double a heavy mass.", "Values are capped at 50 mₑ. A heavier mass is only rough, and the interpolation's noise can make it far too light.", "Coordinates of k are in the reciprocal axes of the conventional cell.", "The remaining notes are on the crystal's structure and ground state.", "r²SCAN binds trivalent Yb too weakly, by about 0.6 eV for each Yb atom beyond its usual error, and divalent YbCl₂ by 0.4, in our tests against measurement. It also puts Yb's filled 4f levels too high, which narrows the gap of a compound of divalent Yb or closes it.", "Beside the open 4f shell of trivalent Ce, Eu or Yb, the gap in r²SCAN usually opens at the 4f levels, and was 4 to 8 times too narrow in our tests on five oxides.", "With spin–orbit coupling a gap in r²SCAN is usually too narrow, so it needn't be nearer the real one than the gap without.", "r²SCAN can choose the wrong magnetic order, or give one to a crystal that really has none."], "caution": "Some of these results are doubtful; see the notes after them.", "values": {"electron_mass_mₑ": "over 50", "electron_masses_by_direction_mₑ": {"along c": "over 50", "along b": "over 50", "normal to the bc plane": "over 50"}, "electron_density_of_states_mass_mₑ": 12, "effective_density_of_conduction_states_at_300_K_per_cm3": 1.1e+21, "conduction_bottom_at": "Γ", "distance_to_the_next_conduction_band_of_its_spin_eV": 0.0, "distance_to_the_conduction_bottom_of_the_other_spin_eV": 3.14, "hole_mass_mₑ": "over 50", "hole_masses_by_direction_mₑ": {"at 16° from the normal to the bc plane": 34, "along b": "over 50", "at 16° from c": "over 50"}, "hole_density_of_states_mass_mₑ": 8.8, "effective_density_of_valence_states_at_300_K_per_cm3": 6.6e+20, "valence_top_at": "zone-boundary point k = (1, 0, 0)", "distance_to_the_next_valence_band_of_its_spin_eV": 0.0, "distance_to_the_valence_top_of_the_other_spin_eV": 0.24}, "structure": {"cell": {"a": 14.778, "b": 12.116, "c": 10.572, "beta": 114.32}, "sites": [["K", "4e", 0, 0.1075, 0.25], ["K", "8f", 0.2058, 0.3718, 0.5675], ["K", "8f", 0.2169, 0.0997, 0.063], ["Yb", "4e", 0, 0.6157, 0.25], ["Mo", "8f", 0.0903, 0.3646, 0.1375], ["Mo", "8f", 0.104, 0.1334, 0.6561], ["O", "8f", 0.0207, 0.0957, 0.9223], ["O", "8f", 0.0277, 0.3151, 0.4005], ["O", "8f", 0.1085, 0.4896, 0.2374], ["O", "8f", 0.0985, 0.3971, 0.9761], ["O", "8f", 0.1095, 0.2702, 0.7315], ["O", "8f", 0.1546, 0.1303, 0.5322], ["O", "8f", 0.1691, 0.0338, 0.7833], ["O", "8f", 0.1744, 0.2601, 0.2241]], "relaxed_in": "r²SCAN", "starting_structure": "a measured one from the Crystallography Open Database"}, "ground_state": {"method": "r²SCAN", "program": "dft", "energy_above_hull_meV_per_atom": 0, "magnetic_order": "ferromagnetic", "kind_of_order_is_decided_in_this_method": false}, "notes_on_the_results": {"notes": ["Electrons, whose edge lies at Γ: 55 mₑ along c, 490 along b and 870 normal to the bc plane, with a harmonic mean of 140. Their density-of-states mass, that of one band with both spins which would hold as many carriers as all their valleys do, is 12.4 mₑ. At the edge's own wavevector, the next band of its spin lies 0.04 eV higher. Among the states within 0.1 eV of the edge, that vertical distance falls to zero. The other spin's edge lies about 3.14 eV higher.", "Holes, whose edge lies at the zone-boundary point k = (1, 0, 0): 33.9 mₑ at 16° from the normal to the bc plane, 88 along b and 90 at 16° from c, with a harmonic mean of 58. Their density-of-states mass, that of one band with both spins which would hold as many carriers as all their valleys do, is 8.83 mₑ. At the edge's own wavevector, the next band of its spin lies 0.06 eV lower. Among the states within 0.1 eV of the edge, that vertical distance falls to zero. The other spin's edge lies about 0.24 eV lower.", "The gap of these bands, 1.01 eV, is well under HSE06's, 4.67, so their edges may be other states than the real ones, or have other shapes.", "The interpolation failed our checks on a uniform k-mesh of 60 points, so these masses are from one of 175, with any finer points near the band edges.", "The remaining notes are on the crystal's structure and ground state.", "The magnetic order is undecided, since the lowest states are too close to rank with confidence.", "The ground state's band edges weren't searched for again with spin–orbit coupling, so its gap with that may be too wide."], "on_the_method": {"known_error": "We have no test on magnets or on bands as narrow as its electrons' and holes', whose masses depend strongly on the functional, and whose real carriers often hop as small polarons."}}, "run_times": {"this_property": ["r²SCAN single point with band energies, 14 runs (52 atoms, 48 k-points, spin-polarised): from 40 s (bands at 20 k-points) to 7.5 min (bands at 160 k-points) on 16 vCPUs, summing to 60 min.", "BoltzTraP2, band interpolation and Boltzmann transport, 2 runs (52 atoms, 26 bands): 5 s (128 irreducible k-points) and 6 s (20 irreducible k-points) on 4 vCPUs (AMD EPYC).", "Together these used 16 vCPU-hours."]}}